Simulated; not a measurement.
{"subject": "InAs with Tl on 6.25% of the In sites (1.1×10²¹ cm⁻³)", "series": ["Dopants on 6.25% of the In sites of InAs (1.1×10²¹ cm⁻³)", "Tl on In in InAs"], "host": {"name": "InAs", "space_group": "F-43m", "conventional_vectors_ang": {"a": [6.082, 0.0, 0.0], "b": [0.0, 6.082, 0.0], "c": [0.0, 0.0, 6.082]}, "about": "Its lattice was relaxed beforehand in our DFT code, with r²SCAN+rVV10.", "conduction_edge_at": "Γ", "valence_edge_at": "Γ"}, "cell": {"about": "One neutral dopant in a periodic cell with the undoped lattice, so the dopants form an ordered array, all of them substitutional, with no pairs, clusters or compensating defects. It doesn't show whether so much can be dissolved, or how much of it would be active in a real sample. In particular, one neutral dopant can't form a negative DX centre by taking another's electron.", "formula": "In15As16Tl", "nearest_dopants_apart_ang": 10.5, "vectors_ang": [[-6.082, 6.082, 6.082], [6.082, -6.082, 6.082], [6.082, 6.082, -6.082]]}, "structure": {"method": "r²SCAN in VASP 6.6.1 (our patched build), on a k-mesh of 3×3×3, through Γ, with our own optimiser. PBEsol first relaxed 6 starts with no symmetry in a cell of 64 atoms: the dopant on its site, with its neighbours moved out or in, with a bond broken in either of two ways, and shaken. r²SCAN then relaxed the lowest few there, each with the symmetry that it nearly had, and the best once more with no symmetry and a bond stretched. The lowest, and up to three others that might be lower at this concentration, were then relaxed in this cell. A form with less symmetry is taken only if it's lower by about 0.03 eV. In r²SCAN, a dopant whose valence differs from the replaced atom's began with a moment, and unless one is given lost it, or was lower without it. A hybrid's own relaxation, which wasn't run, might trap a carrier that this leaves free.", "site": "In site, beside 4 As", "point_group": "-43m", "keeps_the_site's_symmetry": true, "dopant's_move_ang": 0.0, "bonds_ang": ["As 2.681", "As 2.681", "As 2.681", "As 2.681"], "the_replaced_atom's_bonds_ang": ["As 2.634", "As 2.634", "As 2.634", "As 2.634"], "atoms_near_the_dopant_ang": ["Tl 0.000 0.000 0.000", "As 1.548 -1.548 -1.548", "As -1.548 1.548 -1.548", "As -1.548 -1.548 1.548", "As 1.548 1.548 1.548"]}, "lattice_strain": {"method": "r²SCAN in VASP 6.6.1 (our patched build): the doped cell's stress, less the undoped cell's and corrected for the plane waves' cutoff and the forces left on its atoms, over the host's stiffness. This is the strain that would free the cell, to first order, averaged over the dopant's orientations. It includes the free carriers' own effect. The bands below are at the undoped lattice, and the gap's further change is the undoped host's under this strain, in r²SCAN.", "known_error": "Against measured lattices, for 17 dopants in Si, Ge, diamond, GaAs, GaSb and two oxides, the median error in the strain over the dopants' density was 0.25 Å³, or 9%, with every sign right, which passed our check. In those oxides, Nb's in SrTiO₃ was 1% too large, and Sn's in In₂O₃ 37% too small. It has no layered host.", "mean_linear_strain_percent": 0.147, "linear_strain_over_the_dopants'_density_ang3": 1.32, "gap's_further_change_eV": -0.024}, "bands": {"method": "Each method is a self-consistent run in VASP 6.6.1 (our patched build) on the structure above, with a Gaussian smearing of 0.08 eV and no spin–orbit coupling. Our own script unfolds its orbitals by projecting them on the host's Bloch states. A doped cell's band edge is where most of the weight of the host's edge state has gone, so the dopant's own states may lie in the gap beyond it. Where the dopant splits degenerate states, an edge or valley is the mean of those that fold onto one k-point of the cell. Changes are from the same cell with no dopant, and an edge's own shift is against the mean potential at the cores of the host's atoms beyond the dopant's neighbours. A share on an atom is that of the weight within all the atoms' spheres. Carriers count as free where over half of their orbital (or 35%, if that gives a whole number of them) lies on the host's few states nearest the edge, or nearly all on its nearest dozen, and the edge itself holds some. Two filled orbitals that share one such state evenly count as one. The plane waves reach 330 eV, with the PAW files As_GW, In_d_GW and Tl_d_GW. The array folds host states near the conduction edge onto each other, and the dopant's self-consistent potential mixes them. The scattering potential is the root-mean-square matrix element between those that first become nearly level, about 1.19 eV from the edge and 1.03 Å⁻¹ apart, times the cell's volume. Where a second band is nearly level at the same wavevector, the mean includes the element with it too, which may be zero by symmetry. In the Born approximation the rate of scattering between them goes as its square. It isn't a mobility, and says nothing of scattering between other states. It's left out where the dopant mixes them strongly with further levels.", "known_error": "For 11 isovalent dopants in tetrahedral hosts and In₂O₃, HSE06's change of gap, with the lattice free, always had the measured sign, and a median error of 0.02 eV, or 18% (15 to 34% in the meta-GGAs). It missed our check on the differences between one host's dopants. In our tests on F in ZnO and Al in Si, a cutoff of 620 eV with finer grids moved the meta-GGAs' change of gap, Fermi level and mass by at most 1%. For Al in 54 atoms of Si, a finer k-mesh moved HSE06's by 3%, 1% and under 1%. The array's shape matters. For 147 dopants in two shapes of cell, scaled to one concentration, r²SCAN's change of gap differed by a median of 0.012 eV (28% of it), and for one in ten by over 0.04 eV, or more than its own size. ", "HSE06, a screened hybrid": {"k_mesh": "2×2×2, shifted off Γ", "spin": "It was run without spin.", "outcome": "It gives no free carriers.", "undoped_gap_eV": 0.377, "gap_change_eV": -0.1, "conduction_edge": {"shift_eV": -0.07, "weight_kept_percent": 99, "on_the_dopant_percent": 4.3}, "valence_edge": {"shift_eV": 0.03, "weight_kept_percent": 99, "on_the_dopant_percent": 1.9}, "gap_between_the_cell's_filled_and_empty_bands_at_the_k_points_run_eV": 0.277, "conduction_band_at_the_level_that_one_electron_for_each_dopant_would_reach": {"slope_over_the_undoped_band's": 0.99, "at_each_pair_of_k_points": [1.02, 0.99, 0.99, 0.99], "with_only_the_seven_nearest_put_down_to_the_array": 0.98, "with_the_array's_own_slowing": 0.93, "weight_kept_percent": 92, "on_the_dopant_percent": 8.3, "mostly_in_its_shell": "s", "on_the_replaced_atom_when_undoped_percent": 3.3}, "scattering_potential_for_electrons_eV_ang3": 59.0}, "r²SCAN, a meta-GGA": {"k_mesh": "6×6×6, shifted off Γ", "spin": "It was run without spin.", "outcome": "It gives no free carriers.", "gap_change_eV": -0.1, "conduction_edge": {"shift_eV": -0.072, "weight_kept_percent": 99, "on_the_dopant_percent": 4.1}, "valence_edge": {"shift_eV": 0.027, "weight_kept_percent": 99, "on_the_dopant_percent": 1.9}, "conduction_band_at_the_level_that_one_electron_for_each_dopant_would_reach": {"slope_over_the_undoped_band's": 0.99, "at_each_pair_of_k_points": [1.02, 0.98, 0.98, 0.98], "with_only_the_seven_nearest_put_down_to_the_array": 0.97, "with_the_array's_own_slowing": 0.91, "weight_kept_percent": 89, "on_the_dopant_percent": 8.9, "mostly_in_its_shell": "s", "on_the_replaced_atom_when_undoped_percent": 3.4}, "scattering_potential_for_electrons_eV_ang3": 61.0}, "TASK, a meta-GGA made for band gaps": {"k_mesh": "6×6×6, shifted off Γ", "spin": "It was run without spin.", "outcome": "It gives no free carriers.", "gap_change_eV": -0.138, "conduction_edge": {"shift_eV": -0.107, "weight_kept_percent": 98, "on_the_dopant_percent": 6.3}, "valence_edge": {"shift_eV": 0.031, "weight_kept_percent": 99, "on_the_dopant_percent": 1.9}, "conduction_band_at_the_level_that_one_electron_for_each_dopant_would_reach": {"slope_over_the_undoped_band's": 0.98, "at_each_pair_of_k_points": [1.0, 0.98, 0.98, 0.98], "with_only_the_seven_nearest_put_down_to_the_array": 0.93, "with_the_array's_own_slowing": 0.8, "weight_kept_percent": 76, "on_the_dopant_percent": 16.0, "mostly_in_its_shell": "s", "on_the_replaced_atom_when_undoped_percent": 3.2}, "scattering_potential_for_electrons_eV_ang3": 84.0}, "LAK, a meta-GGA made for gaps and bonding": {"k_mesh": "6×6×6, shifted off Γ", "spin": "It was run without spin.", "outcome": "It gives no free carriers.", "gap_change_eV": -0.125, "conduction_edge": {"shift_eV": -0.091, "weight_kept_percent": 98, "on_the_dopant_percent": 5.2}, "valence_edge": {"shift_eV": 0.034, "weight_kept_percent": 99, "on_the_dopant_percent": 2.1}, "conduction_band_at_the_level_that_one_electron_for_each_dopant_would_reach": {"slope_over_the_undoped_band's": 0.99, "at_each_pair_of_k_points": [1.02, 0.99, 0.98, 0.98], "with_only_the_seven_nearest_put_down_to_the_array": 0.95, "with_the_array's_own_slowing": 0.84, "weight_kept_percent": 81, "on_the_dopant_percent": 13.0, "mostly_in_its_shell": "s", "on_the_replaced_atom_when_undoped_percent": 3.3}, "scattering_potential_for_electrons_eV_ang3": 72.0}}, "run_times": ["PBEsol relaxation of a doped cell in VASP, 6 runs (64 atoms): 218 to 606 s each on 8 vCPUs (AMD EPYC, Intel Xeon).", "r²SCAN relaxation of a doped cell in VASP (64 atoms): 669 s on 16 vCPUs (AMD EPYC).", "r²SCAN relaxation of a doped cell in VASP (64 atoms): 1,277 s on 32 vCPUs (AMD EPYC).", "r²SCAN relaxation of a doped cell in VASP (32 atoms): 392 s on 8 vCPUs (Intel Xeon).", "r²SCAN stress of the doped cell in VASP (32 atoms): 717 s on 16 vCPUs (Intel Xeon).", "r²SCAN stress of the undoped cell in VASP (32 atoms): 982 s on 16 vCPUs (AMD EPYC).", "r²SCAN bands of the doped cell in VASP (32 atoms): 525 s on 16 vCPUs (Intel Xeon).", "r²SCAN bands of the undoped cell in VASP (32 atoms): 866 s on 16 vCPUs (AMD EPYC).", "TASK bands of the doped cell in VASP (32 atoms): 546 s on 16 vCPUs (Intel Xeon).", "TASK bands of the undoped cell in VASP (32 atoms): 828 s on 16 vCPUs (AMD EPYC).", "LAK bands of the doped cell in VASP (32 atoms): 555 s on 16 vCPUs (AMD EPYC).", "LAK bands of the undoped cell in VASP (32 atoms): 733 s on 16 vCPUs (AMD EPYC).", "HSE06 bands of the doped cell in VASP (32 atoms): 1,192 s on 32 vCPUs (AMD EPYC).", "HSE06 bands of the undoped cell in VASP (32 atoms): 1,824 s on 32 vCPUs (AMD EPYC)."]}